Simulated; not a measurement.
{"formula": "Bi3InTa4O16", "space_group": "P1", "property": "Seebeck coefficient against doping and temperature", "of": {"carriers": "electrons"}, "method": {"name": "Boltzmann equation at a constant relaxation time, on HSE06's bands with spin–orbit coupling, as our own script fitted them to its levels and r²SCAN's", "program": "The DFT code and BoltzTraP2 26.3.1", "known_error": "In our only tests with gaps over 1 eV in r²SCAN, on three oxides and TiCoSb, whose gaps reach 2.2 eV, it fell short of all 14 measured coefficients, typically by a third."}, "notes": ["BoltzTraP2 interpolated the bands from 339 k-points that symmetry leaves distinct, and misses further points near the edges by about 2 meV.", "Each mass is that of one parabolic band with as many electrons and the same conductivity or Seebeck coefficient.", "The values without an axis are for grains of all orientations side by side. In so low a symmetry the axes are the conductivity's principal ones, which are found anew at each doping and temperature.", "While one sign of carrier conducts, the coefficient depends on how the relaxation time changes with energy, and not on its length. The second set of values has scattering in proportion to the density of states, which in doped crystals missed measurements by more, nearly always falling short, and sometimes had the wrong sign.", "The highest power factor is sought among the dopings of 10¹⁷ to 10²¹ per cm³ that give the coefficient the carriers' own sign, and leave the Fermi level within 0.5 eV of the gap.", "Doping only moves the Fermi level in the static crystal's bands, which is crude at 10²¹ per cm³. Phonon drag and polarons are left out, and whether the crystal can be so doped or so heated isn't calculated.", "The remaining notes are on the crystal's structure and ground state.", "With spin–orbit coupling a gap in r²SCAN is usually too narrow, so it needn't be nearer the real one than the gap without."], "values": {"net_doping_per_cm3": [1e+18, 1e+19, 1e+20, 1e+21], "seebeck_coefficient_microvolt_per_K": {"300 K": [-631, -433, -239, -68], "600 K": [-699, -501, -303, -110], "900 K": [-733, -535, -336, -139]}, "seebeck_coefficient_with_scattering_by_density_of_states_microvolt_per_K": {"300 K": [-570, -373, -186, -49], "600 K": [-662, -464, -268, -88], "900 K": [-705, -506, -309, -116]}, "seebeck_coefficient_by_axis_microvolt_per_K": {"best conducting": {"300 K": [-634, -436, -241, -75], "600 K": [-704, -506, -308, -117], "900 K": [-736, -538, -340, -141]}, "second": {"300 K": [-625, -428, -233, -59], "600 K": [-691, -493, -295, -100], "900 K": [-727, -528, -330, -136]}, "third": {"300 K": [-632, -435, -241, -67], "600 K": [-700, -502, -304, -111], "900 K": [-734, -536, -338, -139]}}, "conductivity_over_relaxation_time_1e18_per_ohm_m_s": {"300 K": [0.012, 0.12, 1.1, 7.9], "600 K": [0.0083, 0.083, 0.81, 6.4], "900 K": [0.0063, 0.063, 0.62, 5.1]}, "conductivity_over_relaxation_time_by_axis_1e18_per_ohm_m_s": {"best conducting": {"300 K": [0.015, 0.15, 1.5, 11], "600 K": [0.011, 0.11, 1.1, 8.9], "900 K": [0.0087, 0.087, 0.85, 7.2]}, "second": {"300 K": [0.011, 0.11, 1.0, 7.0], "600 K": [0.0074, 0.074, 0.71, 5.3], "900 K": [0.0054, 0.054, 0.53, 4.2]}, "third": {"300 K": [0.009, 0.089, 0.85, 6.0], "600 K": [0.0064, 0.064, 0.62, 4.9], "900 K": [0.0049, 0.049, 0.48, 4.0]}}, "fermi_level_above_the_conduction_band_bottom_eV": {"300 K": [-0.13, -0.07, 0.0, 0.1], "600 K": [-0.32, -0.2, -0.07, 0.08], "900 K": [-0.52, -0.34, -0.16, 0.04]}, "conductivity_mass_in_electron_masses": {"300 K": [2.4, 2.4, 2.5, 3.6], "600 K": [3.4, 3.4, 3.5, 4.4], "900 K": [4.5, 4.5, 4.6, 5.5]}, "seebeck_mass_in_electron_masses": {"300 K": [2.9, 2.9, 2.9, 2.3], "600 K": [2.5, 2.5, 2.4, 2.0], "900 K": [2.1, 2.1, 2.1, 1.8]}, "highest_power_factor_over_relaxation_time_1e10_W_per_m_K2_s": {"300 K": 7.2, "600 K": 10, "900 K": 11}, "doping_at_that_power_factor_per_cm3": {"300 K": 2e+20, "600 K": 4e+20, "900 K": 5e+20}, "seebeck_coefficient_at_that_power_factor_microvolt_per_K": {"300 K": -174, "600 K": -186, "900 K": -192}, "gap_of_these_bands_eV": 3.85}, "structure": {"cell": {"a": 5.472, "b": 7.705, "c": 7.649, "alpha": 101.53, "beta": 92.48, "gamma": 90.76}, "sites": [["Bi", "1a", 0, 0, 0], ["Bi", "1a", 0.0399, 0.4874, 0.9434], ["Bi", "1a", 0.5339, 0.7375, 0.7045], ["In", "1a", 0.5663, 0.2466, 0.6493], ["Ta", "1a", 0.0381, 0.938, 0.5003], ["Ta", "1a", 0.0585, 0.4324, 0.4807], ["Ta", "1a", 0.503, 0.8035, 0.1697], ["Ta", "1a", 0.5316, 0.303, 0.1474], ["O", "1a", 0.1329, 0.675, 0.5012], ["O", "1a", 0.192, 0.8975, 0.2681], ["O", "1a", 0.2404, 0.2465, 0.995], ["O", "1a", 0.2803, 0.8009, 0.9305], ["O", "1a", 0.2771, 0.4327, 0.7117], ["O", "1a", 0.347, 0.0137, 0.6253], ["O", "1a", 0.3628, 0.3231, 0.3829], ["O", "1a", 0.4224, 0.558, 0.1527], ["O", "1a", 0.5867, 0.0624, 0.1553], ["O", "1a", 0.7207, 0.8275, 0.3706], ["O", "1a", 0.7168, 0.2862, 0.9218], ["O", "1a", 0.7372, 0.7479, 0.9792], ["O", "1a", 0.8029, 0.4847, 0.6606], ["O", "1a", 0.8545, 0.4011, 0.2671], ["O", "1a", 0.8653, 0.928, 0.7198], ["O", "1a", 0.9151, 0.1717, 0.5035]], "relaxed_in": "r²SCAN", "starting_structure": "a calculated one from the Materials Project"}, "ground_state": {"method": "r²SCAN", "program": "dft", "energy_above_hull_meV_per_atom": 29, "magnetic_order": "none"}, "notes_on_the_results": {"notes": ["The bands are r²SCAN's, corrected by a fit to HSE06's own levels at 37 k-points. Near the edges the fit misses a point that is left out of it by about 2 meV, on average.", "The bands have a gap of 3.85 eV, against a gap of 3.12 eV in r²SCAN with spin–orbit coupling.", "Within 0.3 eV of their bottom, the conduction bands have minima at a point near k = (0.19, −0.12, 0.48) (2 valleys, in one spin–orbit branch), at a point near k = (0.07, 0.42, −0.25) (2 valleys, in one spin–orbit branch, 0.01 eV higher) and at a point near k = (0.08, 0.48, −0.37) (2 valleys, in one spin–orbit branch, 0.29 eV higher). Here k is in the reciprocal axes of the conventional cell. Valleys with a barrier of under 15 meV between them count as one. Where the coupling parts the spins, a valley that is named for a point may lie beside it.", "The remaining notes are on the crystal's structure and ground state.", "Without spin–orbit coupling, a wide gap in r²SCAN of an oxide of Bi is typically within about 10% of the measured edge of absorption."]}, "run_times": {"this_property": ["r²SCAN+SOC single point with band energies, 10 runs (24 atoms, 36 k-points): from 27 s (bands at 14 k-points) to 2.4 min (bands at 68 k-points) on 16 vCPUs, summing to 16 min.", "Gaussian-process model of a hybrid's correction to the bands, 3 runs: 2 to 4 s each on 4 vCPUs (AMD EPYC), summing to 9 s.", "HSE06+SOC single point with band energies, 4 runs (24 atoms, 12 k-points, light settings): from 2.8 min (bands at 6 k-points) to 3.4 min (bands at 9 k-points) on 32 vCPUs (Intel Xeon), summing to 12 min.", "BoltzTraP2, band interpolation and Boltzmann transport (24 atoms, 22 bands, 339 irreducible k-points): 7 s on 4 vCPUs (AMD EPYC).", "BoltzTraP2, band interpolation and search for valleys (24 atoms, 22 bands, 339 irreducible k-points): 3 s on 4 vCPUs (AMD EPYC).", "Together these used 11 vCPU-hours."]}}